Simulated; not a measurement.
{"formula": "SrCuSi2", "space_group": "Pnma", "property": "electric field gradients and quadrupole couplings", "method": {"name": "r²SCAN", "program": "dft", "known_error": "In our tests on 74 crystals, 83 quadrupole couplings of various elements lay typically 10% from the measured ones, and within 25% four times in five, though small ones can be far off."}, "notes": ["The gradients are for atoms at rest. Vzz is the tensor's principal value of largest size. A coupling is the size of eQVzz/h, for the isotope's tabulated quadrupole moment Q (Stone, IAEA, INDC(NDS)-0833, 2021). A site's number counts its element's sites in the structure's order."], "caution": "Some of these results are doubtful; see the notes after them.", "structure": {"cell": {"a": 7.11, "b": 4.087, "c": 10.788}, "sites": [["Sr", "4c", 0.128, 0.25, 0.1322], ["Cu", "4c", 0.131, 0.25, 0.4263], ["Si", "4c", 0.039, 0.25, 0.6458], ["Si", "4c", 0.2077, 0.25, 0.8443]], "relaxed_in": "r²SCAN", "starting_structure": "a calculated one from the Alexandria database"}, "values": {"sites": {"Sr": {"Vzz_1e21_V_per_m2": 1.85, "asymmetry": 0.64, "isotope": "87Sr", "quadrupole_coupling_size_MHz": 13.6, "highest_NQR_line_MHz": 2.19}, "Cu": {"Vzz_1e21_V_per_m2": -1.81, "asymmetry": 0.67, "Vzz_axis": "along c", "isotope": "63Cu", "quadrupole_coupling_size_MHz": 9.65, "highest_NQR_line_MHz": 5.18}, "Si1": {"Vzz_1e21_V_per_m2": 1.62, "asymmetry": 0.66}, "Si2": {"Vzz_1e21_V_per_m2": -1.9, "asymmetry": 0.67}}}, "ground_state": {"method": "r²SCAN", "program": "dft", "energy_above_hull_meV_per_atom": 59, "magnetic_order": "none"}, "notes_on_the_results": {"notes": ["By Löwdin's projections, Cu's d orbitals hold 9.70 electrons, and dxy + dx²−y² − (dxz + dyz)/2 − dz² is −0.04, with z along the axis of Vzz. These counts move charge from anions to cations, so they compare only between sites with like neighbours, and to about 0.03 electron. A positive imbalance makes Vzz more positive, but uneven p orbitals, which aren't counted, often outweigh it.", "At Sr, Si1 and Si2, a coarser mesh of k-points may change the gradient by up to a quarter, or by 0.04 × 10²¹ V/m² where it is small."]}, "run_times": {"this_property": ["r²SCAN single point with electric field gradients, 2 runs (16 atoms): 7 s (270 k-points) and 23 s (616 k-points) on 16 vCPUs.", "r²SCAN single point (16 atoms, 270 k-points): 22 s on 16 vCPUs (Intel Xeon).", "Together these used 14 vCPU-minutes."]}}